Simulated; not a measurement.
{"formula": "HfNi4Ir", "space_group": "F-43m", "property": "optical response and colour of a metal", "method": {"name": "r²SCAN", "program": "dft", "known_error": "In our tests on 21 metals, its reflectance near 633 nm missed the measured one by 4 percentage points in the median, but by 19 to 28 in copper, TiN and AuAl₂, and in an earlier test by 38 in VN."}, "notes": ["The spectrum is that of independent particles, without local fields or spin–orbit coupling. The free electrons' damping isn't calculated, but taken as 0.1 eV. The transitions between bands are smeared by 0.1 eV, and their lifetimes, which would smooth peaks and dips, are left out.", "A reflectance is a flat surface's at normal incidence, and the colour is that of its mirror reflection in daylight. They and ε are means over polarisations. The film is free-standing and has that mean ε, and the sunlight is AM1.5G. The sphere is far smaller than the wavelength, and a value for a range is a mean over photon energy.", "These are the figures of the magnetic order that is given, and can change much with that order. The plasma energy and colour can be far off if the moments are false.", "The lowest plasmon is taken as the first energy at which ε₁ rises through zero with an ε₂ under 2, or under 5 if that zero is sharp. The strongest peak of energy loss can lie far higher. Over 8 eV ε₁ often grazes zero, so the plasmon can be many eV wide, and another zero could have counted. Its energy hasn't been tested against measurement."], "caution": "The crystal's structure or ground state is in some doubt; see the notes after the results.", "structure": {"cell": {"a": 6.681}, "sites": [["Hf", "4a", 0, 0, 0], ["Ni", "16e", 0.6235, 0.6235, 0.6235], ["Ir", "4c", 0.25, 0.25, 0.25]], "relaxed_in": "r²SCAN", "starting_structure": "a calculated one from the Alexandria database"}, "values": {"unscreened_plasma_energy_of_free_electrons_eV": 2.98, "lowest_plasmon_eV": 17.4, "interband_onset_eV": null, "reflectance_percent": {"450 nm": 57, "550 nm": 59, "633 nm": 60, "650 nm": 61}, "permittivity_at_633_nm": {"ε1": -3.9, "ε2": 24}, "interband_ε2": {"0.5 eV": 103, "0.75 eV": 104, "1 eV": 61, "1.25 eV": 44, "1.5 eV": 34, "2 eV": 23, "3 eV": 11, "5 eV": 7.7}, "plasmonic_quality_−ε1/ε2_at_633_nm": 0.17, "colour_CIELAB": {"L*": 81, "a*": -2, "b*": 2, "C*": 3}, "sunlight_absorbed_by_an_opaque_piece_percent": 36, "daylight_through_a_10_nm_film_percent": 18, "absorption_of_a_small_sphere_in_water_um2_per_um3": {"400 to 700 nm": 15, "700 to 1350 nm": 3.7}, "mean_interband_ε2_from_800_to_2500_nm": 68}, "ground_state": {"method": "r²SCAN", "program": "dft", "energy_above_hull_meV_per_atom": 1, "magnetic_order": "ferromagnetic"}, "notes_on_the_results": {"notes": ["The mean ε₁ first rises through zero at 0.25 eV, but with an ε₂ of 121 that is too damped to count as a plasmon. The lowest zero that is sharp, or has little loss, is the plasmon at 17.40 eV.", "Up to 8 eV, the mean ε₂ of the transitions between bands has local peaks of 106 at 0.6 eV and 16 at 3.7 eV. It is already over 1 at 0.3 eV, the lowest energy that is looked at, so no onset is given. A clear window, in which it stays under 1 just above the plasmon, is looked for only where the plasmon lies under 5 eV.", "Between 0.5 and 5 eV, a small sphere of it in water absorbs with its most prominent peak at 3.07 eV, where its cross-section for each volume is 30 μm² per μm³ and ε is −1.4 + 11i. By 5 eV that cross-section has risen further, to 69. The sphere's plasmon needs ε₁ near −3.5 and a small ε₂.", "The remaining notes are on the crystal's structure and ground state.", "DFT often gives a metal weak moments that the real one lacks, so this one's may not be real."]}, "run_times": {"this_property": ["r²SCAN single point with independent-particle optics (6 atoms, 12×12×12 k-mesh, 55 empty bands, k·p interpolation between the k-points, spin-polarised): 7.4 min on 4 vCPUs (AMD EPYC)."]}}